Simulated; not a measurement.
{"formula": "YMg4Rh2", "space_group": "P4_2/mnm", "property": "plasma frequency and Fermi velocity", "method": {"name": "r²SCAN", "program": "The DFT code and BoltzTraP2 26.3.1", "known_error": "In our tests on 28 metals, its plasma frequencies missed the measured ones by 13% in the median and were mostly too high, most of all in the magnets Fe and FeSn, at 1.7 and 2.6 times the measured."}, "notes": ["BoltzTraP2 interpolated the bands from 3471 irreducible k-points. The sums over the Fermi surface are at 300 K, without spin–orbit coupling. The plasma frequency is Drude's, unscreened. All electrons are taken to have one mean free path λ, which isn't calculated. Correlations that make electrons heavier are left out."], "structure": {"cell": {"a": 7.885, "c": 4.414}, "sites": [["Y", "2a", 0, 0, 0], ["Mg", "8i", 0.1654, 0.5863, 0], ["Rh", "4f", 0.2609, 0.2609, 0]], "relaxed_in": "r²SCAN", "starting_structure": "a calculated one from the Alexandria database"}, "values": {"plasma_frequency_eV": 4.34, "rms_fermi_velocity_1e5_m_per_s": 5.24, "resistivity_times_mean_free_path_1e-16_ohm_m2": 15.3, "lowest_plasma_frequency_eV": 4.09, "highest_plasma_frequency_eV": 4.79, "resistivity_times_mean_free_path_along_best_axis_1e-16_ohm_m2": 12.4, "resistivity_times_mean_free_path_along_worst_axis_1e-16_ohm_m2": 17.3}, "ground_state": {"method": "r²SCAN", "program": "dft", "energy_above_hull_meV_per_atom": 88, "magnetic_order": "none"}, "notes_on_the_results": {"notes": ["The plasma frequency is 4.09 eV in the ab plane and 4.79 along c, with a root mean square of 4.34. On their own k-mesh, these sums have 0.51 states per eV and atom at the Fermi level.", "The resistivity times λ is 17.3 × 10⁻¹⁶ Ω m² in the ab plane and 12.4 along c, with a harmonic mean of 15.3."]}, "run_times": {"this_property": ["r²SCAN single point with band energies, 14 runs (14 atoms, 160 k-points): from 7 s (bands at 40 k-points) to 43 s (bands at 1,157 k-points) on 16 vCPUs, summing to 5.4 min.", "BoltzTraP2, band interpolation and Boltzmann transport, 5 runs (14 atoms, 10 bands): from 7 s (40 irreducible k-points) to 25 s (1,305 irreducible k-points) on 4 vCPUs (AMD EPYC), summing to 61 s.", "BoltzTraP2, band interpolation and Boltzmann transport (14 atoms, 10 bands, 3,471 irreducible k-points): 73 s on 32 vCPUs (AMD EPYC).", "Together these used 2.1 vCPU-hours."]}}